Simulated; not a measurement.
{"formula": "LaAsOSe2", "space_group": "P4/nmm", "property": "spin–orbit splittings at the band edges", "method": {"name": "r²SCAN with spin–orbit coupling", "program": "dft", "known_error": "In our tests on 11 semiconductors with no atom heavier than tellurium, r²SCAN's split-off energies were typically 5% under the measured ones (in Carrier and Wei, arXiv:cond-mat/0403409), while its gaps are usually too narrow, and its spin splittings have had only one test against measurement (Sakano et al., arXiv:1205.3005)."}, "notes": ["The bands, and so the gap, were made self-consistent with spin–orbit coupling, with no atom moved.", "The crystal has an inversion, which with time reversal keeps every level twofold, so no band's spins are split.", "Coordinates of k are in the reciprocal axes of the conventional cell."], "caution": "The crystal's structure or ground state is in some doubt; see the notes after the results.", "structure": {"origin_choice": 2, "cell": {"a": 3.962, "c": 14.083}, "sites": [["La", "2c", 0.25, 0.25, 0.0909], ["As", "2c", 0.25, 0.25, 0.6302], ["O", "2a", 0.75, 0.25, 0], ["Se", "2c", 0.25, 0.25, 0.3956], ["Se", "2c", 0.25, 0.25, 0.797]], "relaxed_in": "r²SCAN+rVV10", "starting_structure": "a calculated one from the Alexandria database"}, "values": {"r²SCAN_gap_without_the_coupling_eV": 0.34, "r²SCAN_gap_with_the_coupling_eV": 0.27, "valence_top_at": "near k = (0.48, 0, 0)", "conduction_bottom_at": "near k = (0.48, 0, 0.49)", "valence_spin_splitting_meV": 0, "valence_spin_splitting_coefficient_α_eV_Å": 0, "conduction_spin_splitting_meV": 0, "conduction_spin_splitting_coefficient_α_eV_Å": 0}, "ground_state": {"method": "r²SCAN+rVV10", "program": "dft", "energy_above_hull_meV_per_atom": 62, "magnetic_order": "none"}, "notes_on_the_results": {"notes": ["Without the coupling, neither edge is a threefold level that lies clear of the other bands, so no split-off energy is given.", "The remaining notes are on the crystal's structure and ground state.", "In r²SCAN+rVV10, a gap as narrow as this crystal's is often half the real one, or less."]}, "run_times": {"this_property": ["r²SCAN single point, 2 runs (10 atoms): 7 s (50 k-points) and 13 s (196 k-points) on 4 vCPUs (AMD EPYC).", "r²SCAN single point with band energies, 6 runs (10 atoms, 128 k-points): from 14 s (bands at 29 k-points) to 20 s (bands at 72 k-points) on 4 vCPUs (AMD EPYC), summing to 95 s.", "r²SCAN+SOC single point with band energies (10 atoms, 64 k-points, with a search for the band edges over many further k-points): 33 s on 16 vCPUs (AMD EPYC).", "Together these used 16 vCPU-minutes."]}}